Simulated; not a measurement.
{"film": "amorphous Ga–Zn oxide (Ga:Zn = 2:1)", "defect": "one or two trapped holes", "method": "Plane-wave PAW DFT in our DFT code, at the one k-point (¼, ¼, ¼) and at the film's own fixed lattice. r²SCAN found the structures, with the middle of a smooth cutoff at 330 eV in the searches and then at 540 eV. HSE06, DD-PBE0 and HISS are single points at those structures, at 510 eV. DD-PBE0 has 1/ε∞ = 0.313 of exact exchange, by the film's calculated ε∞, and HISS is a double range-separated hybrid. An even number of electrons was relaxed without spin, and then tested for a lower magnetic state in r²SCAN, but not in the hybrids. \"HSE06, relaxed\" is no single point, but has each structure converged again in HSE06. At each charge DFT relaxed starting structures about the site. Where a first round of those gave a form of the wanted sort, with an even number of electrons, a learned potential proposed more. The lowest form of that sort was taken, which needn't be the lowest in the cell. Where hops were searched, it then settled, step by step, into any lower minimum that it reaches with its charge kept, either over less than 0.2 eV or, if that minimum is no hop away, by a way no higher than its lowest hop. The film wasn't annealed about it. No atom comes or goes, and charge 0 is the perfect film. At +2 two O are bonded, as a peroxide. The first starts lay within about 3.5 Å of the chosen O, and were followed wherever they relaxed to. At +1 one hole is trapped, within 4.2 Å of the chosen O, and may lie on other atoms. A single hole counts as trapped if two atoms have at least 0.45 of its spin in r²SCAN, by Hirshfeld's moments. r²SCAN tends to spread a hole, and to distort the film too little about it. It may find none where a hybrid would, and the hybrids' single points may bind one too weakly. That, or a missed form, would make the correlation energy U too low. So a hole was also relaxed in HSE06 directly, with the metals pushed back from one O near the defect, and the spin set there. It began from r²SCAN's lowest minimum, or from the form with no hole, and r²SCAN's starts may include its result. In \"HSE06, relaxed\", levels and comparisons between sites take the lower of the two forms, unless that hole went over 4.2 Å away. Where it's over 0.1 eV the lower, those comparisons leave out the other methods' values that involve this charge, as a film's means always do. They leave out those values in every method where HSE06's hole didn't stay at the defect, and r²SCAN's lies over 0.2 eV above one that spread or went elsewhere. A formation energy has the Fermi level at the same method's conduction edge and has Kumagai and Oba's correction for a charge's images. A level (q/q′) is the Fermi level at which those charges' lowest forms tie. Unless they say otherwise, levels are counted from the same method's conduction edge in the perfect cell, with its atoms at rest, so a positive one is in the band. The valence edge is that cell's highest filled level, and a level under it means that the holes would rather be in the band. Two charges' forms may lie at different places, and what is calculated from both then includes the energy of that move. A site that has no such form, as one that traps nothing, has no value. Two sites that lead to one form count once. Each quantity is over the sites that have it in all the methods shown, if there are at least four, and a method that lacks over a fifth of its sites isn't shown. Any groups are by the metals about the defect's anion, or for a level or a filling about the O that was taken out.", "film's_making": "The film is modelled by 8 cubic, periodic and stoichiometric cells of 168 atoms, with no surface and no hydrogen of their own. A learned potential cooled each from a melt, at 10 K/ps from 1,900 to 700 K, at no pressure. r²SCAN relaxed the cells to zero pressure, though a cube keeps a shear stress of about 1 GPa, and aged them: it put a vacancy (neutral, and +2) or a proton at each O, or a hydride beside each metal atom, relaxed, undid that and relaxed again, and kept any form that was over 0.04 eV lower with no O–O or metal–metal bond. A wider search can still find lower ones. A sputtered or ALD film isn't made so, and its structure may differ.", "known_errors": {"levels": "At 30 sites of ten such defects in three compositions, r²SCAN's search was repeated with up to twice the starts and other random shakes. Of their 55 forms, 51 kept their energy within 0.05 eV. The other four differed by 0.3 to 0.5 eV (20 to 35% of r²SCAN's mean gap), two each way, so a search can miss a lower form. In cells four times as large, relaxed again in r²SCAN at the lower cutoff and with no new search, 55 formation energies moved by 0.13 eV, and 39 levels by 0.12 (root mean squares; both about 9% of that gap). Those of charged added O, of two holes and of two trapped electrons moved by up to 0.5. One lone hole spread further there. At the same structures, 16 r²SCAN levels differed in VASP by 0.04 eV, and 47 formation energies by 0.08 (root mean squares; 3 and 6% of that gap). From each method's conduction edge, 27 two-electron levels of added O, and of N, F or Cl in an O's place, lay on average 0.60 eV higher in r²SCAN than in the RPA with G₀W₀'s edge, and 0.42 higher in HSE06 (20 and 14% of G₀W₀'s gap). DD-PBE0's and HISS's differed from the RPA's by 2 and 4% of it (root mean squares)."}, "lab_check": {"levels": "No energy or level of this defect in an amorphous film was compared with a measurement, so those and their trends with composition are unchecked. We found no sound measured energy of a peroxide of In, Ga or Zn. In crystals, the enthalpies of making Li₂O₂, SrO₂ and BaO₂ from their metals' oxides and O₂ were compared with measured ones, at 298 K and with r²SCAN's harmonic modes. HSE06's were too high by 0.29 eV for each added O (a root mean square; 49% of their size), which misses our bar of 0.2 eV, DD-PBE0's by 49%, HISS's by 41% and r²SCAN's by 27%. HSE06's changes between metals were off by 17% of the measured changes, within our bar of 50%. In crystalline β-Ga₂O₃ a spin resonance is put down to a hole that traps itself on one O, though that is disputed. r²SCAN's search found none there, which is a miss. HSE06's direct relaxation was added after that, and so doesn't count, but traps one, with its level 0.14 eV (3% of the gap) over the valence edge. HSE06's gap of amorphous InGaZnO₄ is 21% under measured ones, and DD-PBE0's and HISS's are 8 to 9% over."}, "density_g/cm³": 5.08, "sites": "8 in 8 cells, each an O that was chosen for having the largest share of its cell's highest filled level in r²SCAN", "mean_gap_eV": {"r²SCAN": 1.87, "HSE06": 3.1, "DD-PBE0": 4.44, "HISS": 4.05, "HSE06, relaxed": 3.13}, "sites_with_a_form_from_r²SCAN's_search,_by_charge": {"+2": 8, "+1": 7}, "the level (+2/0) from the conduction edge, in eV": {"sites": 8, "mean": {"r²SCAN": -2.14, "HSE06": -2.41, "DD-PBE0": -3.0, "HISS": -2.9, "HSE06, relaxed": -2.43}, "standard_deviation": {"r²SCAN": 0.16, "HSE06": 0.16, "DD-PBE0": 0.17, "HISS": 0.18, "HSE06, relaxed": 0.16}, "least": {"r²SCAN": -2.45, "HSE06": -2.74, "DD-PBE0": -3.34, "HISS": -3.24, "HSE06, relaxed": -2.74}, "most": {"r²SCAN": -1.99, "HSE06": -2.24, "DD-PBE0": -2.81, "HISS": -2.66, "HSE06, relaxed": -2.26}}, "the level (+2/+1) from the conduction edge, in eV": {"sites": 8, "mean": {"HSE06, relaxed": -2.14}, "standard_deviation": {"HSE06, relaxed": 0.28}, "least": {"HSE06, relaxed": -2.53}, "most": {"HSE06, relaxed": -1.67}}, "the level (+1/0) from the conduction edge, in eV": {"sites": 8, "mean": {"HSE06, relaxed": -2.71}, "standard_deviation": {"HSE06, relaxed": 0.2}, "least": {"HSE06, relaxed": -2.95}, "most": {"HSE06, relaxed": -2.46}}, "the level (+2/0) over the valence edge, in eV": {"sites": 8, "mean": {"r²SCAN": -0.26, "HSE06": 0.69, "DD-PBE0": 1.44, "HISS": 1.15, "HSE06, relaxed": 0.7}, "standard_deviation": {"r²SCAN": 0.2, "HSE06": 0.21, "DD-PBE0": 0.2, "HISS": 0.21, "HSE06, relaxed": 0.22}, "least": {"r²SCAN": -0.5, "HSE06": 0.44, "DD-PBE0": 1.2, "HISS": 0.91, "HSE06, relaxed": 0.43}, "most": {"r²SCAN": 0.03, "HSE06": 1.0, "DD-PBE0": 1.78, "HISS": 1.54, "HSE06, relaxed": 1.01}}, "the level (+2/+1) over the valence edge, in eV": {"sites": 8, "mean": {"HSE06, relaxed": 0.99}, "standard_deviation": {"HSE06, relaxed": 0.4}, "least": {"HSE06, relaxed": 0.49}, "most": {"HSE06, relaxed": 1.62}}, "the level (+1/0) over the valence edge, in eV": {"sites": 8, "mean": {"HSE06, relaxed": 0.41}, "standard_deviation": {"HSE06, relaxed": 0.07}, "least": {"HSE06, relaxed": 0.3}, "most": {"HSE06, relaxed": 0.5}}, "the correlation energy U, which is the second electron's level less the first's, in eV": {"sites": 8, "mean": {"HSE06, relaxed": -0.58}, "standard_deviation": {"HSE06, relaxed": 0.37}, "least": {"HSE06, relaxed": -1.22}, "most": {"HSE06, relaxed": -0.11}}, "the formation energy at charge +2, in eV": {"sites": 8, "mean": {"r²SCAN": 4.27, "HSE06": 4.82, "DD-PBE0": 6.0, "HISS": 5.79, "HSE06, relaxed": 4.85}, "standard_deviation": {"r²SCAN": 0.32, "HSE06": 0.32, "DD-PBE0": 0.34, "HISS": 0.36, "HSE06, relaxed": 0.31}, "least": {"r²SCAN": 3.98, "HSE06": 4.48, "DD-PBE0": 5.62, "HISS": 5.33, "HSE06, relaxed": 4.51}, "most": {"r²SCAN": 4.91, "HSE06": 5.47, "DD-PBE0": 6.68, "HISS": 6.48, "HSE06, relaxed": 5.48}}, "the formation energy at charge +1, in eV": {"sites": 8, "mean": {"HSE06, relaxed": 2.71}, "standard_deviation": {"HSE06, relaxed": 0.2}, "least": {"HSE06, relaxed": 2.46}, "most": {"HSE06, relaxed": 2.95}}}